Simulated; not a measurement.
{"formula": "Ti4AsN2", "space_group": "Cmcm", "property": "electric field gradients and quadrupole couplings", "method": {"name": "r²SCAN", "program": "dft", "known_error": "In our tests on 74 crystals, 83 quadrupole couplings of various elements lay typically 10% from the measured ones, and within 25% four times in five, though small ones can be far off."}, "notes": ["The gradients are for atoms at rest. Vzz is the tensor's principal value of largest size. A coupling is the size of eQVzz/h, for the isotope's tabulated quadrupole moment Q (Stone, IAEA, INDC(NDS)-0833, 2021). A site's number counts its element's sites in the structure's order."], "caution": "Some of these results are doubtful; see the notes after them.", "structure": {"cell": {"a": 3.24, "b": 10.078, "c": 10.535}, "sites": [["Ti", "4a", 0, 0, 0], ["Ti", "4c", 0, 0.4192, 0.25], ["Ti", "8f", 0, 0.2593, 0.6043], ["As", "4c", 0, 0.1104, 0.25], ["N", "8f", 0, 0.3655, 0.0622]], "relaxed_in": "r²SCAN", "starting_structure": "a calculated one from the Alexandria database"}, "values": {"sites": {"Ti1": {"Vzz_1e21_V_per_m2": 4.41, "asymmetry": 0.03, "isotope": "49Ti", "quadrupole_coupling_size_MHz": 26.3, "highest_NQR_line_MHz": 5.65}, "Ti2": {"Vzz_1e21_V_per_m2": 5.44, "asymmetry": 0.71, "isotope": "49Ti", "quadrupole_coupling_size_MHz": 32.5, "highest_NQR_line_MHz": 6.59}, "Ti3": {"Vzz_1e21_V_per_m2": -4.43, "asymmetry": 0.71, "isotope": "49Ti", "quadrupole_coupling_size_MHz": 26.5, "highest_NQR_line_MHz": 5.37}, "As": {"Vzz_1e21_V_per_m2": -6.09, "asymmetry": 0.47, "Vzz_axis": "along a", "isotope": "75As", "quadrupole_coupling_size_MHz": 45.8, "highest_NQR_line_MHz": 23.7}, "N": {"Vzz_1e21_V_per_m2": -1.23, "asymmetry": 0.71, "isotope": "14N", "quadrupole_coupling_size_MHz": 0.607, "highest_NQR_line_MHz": 0.562}}}, "ground_state": {"method": "r²SCAN", "program": "dft", "energy_above_hull_meV_per_atom": 61, "magnetic_order": "none"}, "notes_on_the_results": {"notes": ["By Löwdin's projections, As's p orbital along the axis of Vzz holds 1.33 electrons, and the two across it 1.32 each on average. These counts move charge from anions to cations, so they compare only between sites with like neighbours, and to about 0.03 electron. In our tests an imbalance of under 0.2 electron followed the gradient poorly.", "At Ti1, Ti2, Ti3 and N, a coarser mesh of k-points may change the gradient by up to a quarter, or by 0.04 × 10²¹ V/m² where it is small."]}, "run_times": {"this_property": ["r²SCAN single point with electric field gradients, 2 runs (14 atoms): 13 s (576 k-points) and 17 s (1,176 k-points) on 16 vCPUs (AMD EPYC).", "r²SCAN single point (14 atoms, 576 k-points): 15 s on 16 vCPUs (AMD EPYC).", "Together these used 12 vCPU-minutes."]}}